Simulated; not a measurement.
{"material": "amorphous Ta₅₇Ge₄₃ oxide", "family": "optical oxide films and glasses", "design": {"base": "Ta", "second": "Ge", "second_percent": 43, "third": null, "third_percent": 0, "fourth": null, "fourth_percent": 0}, "nominal_atomic_percent": {"Ge": 13.09, "O": 69.56, "Ta": 17.35}, "method": "One cell of this glass, which learned potentials quenched from the melt and DFT then relaxed. One cell's values scatter about the glass's. Springs kept the hot anions from pairing. So fast a quench leaves more disorder than a real glass has, and the composition may really crystallise or unmix. VASP then calculated the cells in r²SCAN+rVV10 at one k-point, without spin. A cell counts as relaxed if no force is over 0.15 eV/Å. A learned potential proposes how the ions follow a strain or a field, and directions in which it slides are pinned. That can leave one cell's modulus a fifth too high. The moduli are Voigt's averages, an upper bound. Neighbours are counted within 1.32 times the cation's usual distance to its three nearest anions, and their means are over the cations. The mean bond length averages each kind of bond's median. The formation energy is from the elements' crystals and molecules, whose runs had their own cutoff and k-meshes, with no correction. The electrons' responses are plain r²SCAN's. The spectrum is of independent electrons on a finer mesh, with the empty bands raised by HSE06's shift. Tauc's line is fitted where α is 30,000 to 200,000 per cm, and no gap is given where it ends well below the cells' lowest transitions. The index is at 633 nm, from ε∞ in a finite field, with that spectrum's dispersion.", "check_against_measurements": {"summary": "Against measurements on dense films and bulk glasses of oxides and oxynitrides, this method's mean error, and its root-mean-square error in a change, were: density 1% low and 5% (45 cases); Young's modulus 18% low and 21% (29 cases); index 1% high and 3% (34 cases); dielectric constant κ 3% low and 37% (76 cases); Tauc gap 13% low and 23% (31 cases, and 1 with no value). Over amorphous materials of all sorts, they were 1% high and 2% for 50 bond lengths, and 1% high and 13% for 53 coordination numbers. No formation energy or thermal conductivity was compared.", "properties": {"density": {"bar": "met", "least_change_taken_as_resolved": "12%"}, "Young's modulus": {"bar": "missed, with an error in a change of 21% (23% among films), against a bar of 11% and 64% for predicting no change", "least_change_taken_as_resolved": "26%"}, "refractive index": {"bar": "missed, with an error in a change of 4.1% among films, against a bar of 3.5% and 19% for predicting no change", "least_change_taken_as_resolved": "7%"}, "dielectric constant κ": {"bar": "missed, with an error in a change of 37% (45% among films), against a bar of 15% and 90% for predicting no change", "least_change_taken_as_resolved": "57%"}, "Tauc gap": {"bar": "missed, with an error in a change of 23%, against a bar of 9% and 39% for predicting no change", "least_change_taken_as_resolved": "26%"}, "mean bond length": {"bar": "missed, with an error in a change of 2.7% among films, against a bar of 2% and 22% for predicting no change", "least_change_taken_as_resolved": "4%"}, "mean coordination number": {"bar": "missed, with an error in a change of 13% (15% among films), against a bar of 10% and 69% for predicting no change", "least_change_taken_as_resolved": "17%"}}}, "atoms_in_the_cell": {"Ge": 13, "O": 71, "Ta": 18}, "density_g_per_cm3": 5.656, "youngs_modulus_gpa": 66.841, "mean_coordination": 5.0, "mean_bond_length_angstrom": 1.882, "formation_energy_ev_per_atom": -2.499, "bulk_modulus_gpa": 44.354, "shear_modulus_gpa": 26.761, "failures": [], "structure_from_the_learned_potential": {"cubic_cell_side_angstrom": 11.648, "positions_angstrom": {"Ge": [[11.048, 11.485, 5.262], [9.346, 0.337, 8.87], [5.68, 9.319, 8.728], [11.105, 6.938, 10.047], [3.843, 3.419, 5.893], [0.117, 5.577, 1.199], [5.923, 1.447, 0.922], [9.066, 0.774, 0.495], [1.354, 10.447, 10.557], [8.846, 6.32, 1.993], [8.836, 9.034, 8.971], [0.054, 2.473, 11.638], [5.137, 1.033, 3.917]], "O": [[1.054, 6.9, 9.344], [2.465, 11.513, 11.342], [2.84, 7.139, 11.56], [10.005, 2.181, 11.555], [4.501, 11.595, 5.15], [11.123, 8.63, 2.382], [3.003, 1.998, 6.308], [2.166, 9.269, 9.574], [2.516, 8.593, 2.395], [10.333, 5.402, 2.145], [8.295, 6.452, 3.615], [7.229, 9.468, 9.55], [2.918, 0.994, 8.814], [4.842, 1.142, 11.222], [0.437, 4.173, 0.233], [6.869, 1.264, 4.488], [0.67, 2.704, 7.439], [4.027, 6.137, 8.926], [8.01, 0.987, 7.891], [8.487, 5.769, 6.102], [9.542, 10.716, 1.117], [3.802, 6.844, 3.769], [5.455, 3.057, 1.541], [1.749, 3.079, 3.098], [4.566, 2.851, 4.255], [5.131, 6.952, 1.396], [6.729, 5.656, 8.323], [1.105, 2.037, 10.308], [10.491, 1.681, 8.731], [3.748, 4.961, 1.915], [9.923, 5.783, 9.613], [5.359, 1.602, 7.193], [11.388, 6.971, 0.144], [7.423, 1.282, 0.133], [1.241, 7.581, 4.664], [6.998, 3.545, 5.995], [5.948, 8.214, 7.384], [2.865, 2.567, 0.711], [0.345, 1.083, 4.402], [3.507, 7.147, 6.648], [11.244, 0.257, 6.901], [7.673, 5.427, 1.029], [10.063, 8.532, 10.268], [8.855, 7.598, 8.017], [5.743, 0.434, 2.34], [2.687, 4.634, 5.278], [4.88, 10.681, 7.999], [8.665, 3.64, 8.109], [0.37, 9.682, 0.101], [0.357, 11.282, 9.411], [1.482, 6.108, 2.115], [9.769, 2.459, 5.658], [5.401, 4.935, 11.136], [4.596, 8.506, 9.813], [0.036, 9.911, 4.899], [3.527, 3.354, 9.83], [2.076, 11.393, 6.943], [10.605, 4.943, 7.243], [8.936, 7.852, 1.15], [4.612, 4.355, 7.195], [6.285, 3.119, 9.204], [1.399, 10.824, 2.848], [3.381, 1.126, 2.926], [9.156, 11.509, 10.518], [5.929, 6.06, 5.514], [0.423, 1.4, 1.366], [8.972, 1.332, 2.299], [6.116, 4.966, 3.236], [8.429, 3.614, 3.78], [9.436, 0.036, 4.694], [9.51, 10.38, 8.123]], "Ta": [[0.967, 0.908, 8.106], [8.845, 5.649, 7.919], [7.471, 5.006, 4.63], [3.441, 3.162, 2.382], [5.85, 5.175, 1.399], [5.371, 6.448, 7.173], [8.627, 1.698, 4.071], [10.3, 9.106, 0.697], [6.959, 2.508, 7.555], [0.912, 9.082, 3.431], [2.689, 6.506, 5.143], [10.453, 3.083, 7.252], [2.913, 7.548, 9.793], [3.24, 6.957, 1.842], [1.422, 1.064, 2.899], [3.09, 1.571, 10.672], [3.9, 0.316, 6.941], [4.936, 4.417, 9.44]]}}, "structure_relaxed_by_dft": {"cubic_cell_side_angstrom": 11.615, "positions_angstrom": {"Ge": [[11.038, 11.487, 5.261], [9.392, 0.323, 8.815], [5.661, 9.308, 8.752], [11.053, 6.894, 10.039], [3.838, 3.4, 5.873], [0.141, 5.564, 1.219], [5.921, 1.418, 0.913], [9.056, 0.784, 0.474], [1.334, 10.416, 10.523], [8.839, 6.292, 1.999], [8.813, 9.012, 8.958], [0.043, 2.494, 11.584], [5.117, 0.994, 3.897]], "O": [[1.028, 6.846, 9.313], [2.465, 11.471, 11.305], [2.805, 7.116, 11.535], [9.955, 2.226, 11.506], [4.479, 11.518, 5.131], [11.071, 8.589, 2.389], [2.977, 1.982, 6.28], [2.137, 9.23, 9.534], [2.53, 8.597, 2.412], [10.327, 5.376, 2.174], [8.275, 6.443, 3.619], [7.217, 9.477, 9.564], [2.909, 0.987, 8.783], [4.84, 1.123, 11.178], [0.458, 4.193, 0.196], [6.841, 1.259, 4.473], [0.695, 2.754, 7.423], [4.028, 6.113, 8.91], [8.041, 0.953, 7.833], [8.443, 5.733, 6.111], [9.491, 10.701, 1.128], [3.803, 6.824, 3.771], [5.445, 3.024, 1.551], [1.736, 3.092, 3.063], [4.567, 2.831, 4.245], [5.144, 6.936, 1.384], [6.684, 5.619, 8.328], [1.109, 2.045, 10.257], [10.491, 1.723, 8.737], [3.743, 4.961, 1.866], [9.845, 5.741, 9.649], [5.334, 1.58, 7.138], [11.358, 6.955, 0.165], [7.409, 1.267, 0.092], [1.219, 7.552, 4.663], [6.968, 3.532, 5.961], [5.956, 8.207, 7.402], [2.864, 2.539, 0.728], [0.385, 1.1, 4.394], [3.489, 7.135, 6.641], [11.17, 0.332, 6.904], [7.677, 5.389, 1.027], [10.043, 8.503, 10.246], [8.8, 7.567, 8.016], [5.73, 0.392, 2.321], [2.68, 4.596, 5.223], [4.846, 10.644, 7.995], [8.632, 3.606, 8.077], [0.369, 9.652, 0.119], [0.333, 11.26, 9.382], [1.5, 6.098, 2.148], [9.74, 2.484, 5.633], [5.429, 4.886, 11.095], [4.569, 8.479, 9.816], [0.062, 9.908, 4.909], [3.529, 3.335, 9.797], [2.025, 11.373, 6.925], [10.567, 4.961, 7.27], [8.899, 7.82, 1.143], [4.589, 4.35, 7.175], [6.273, 3.056, 9.153], [1.347, 10.801, 2.798], [3.377, 1.121, 2.928], [9.194, 11.469, 10.471], [5.899, 6.06, 5.507], [0.395, 1.398, 1.331], [8.936, 1.353, 2.267], [6.075, 4.938, 3.232], [8.408, 3.625, 3.744], [9.429, 0.061, 4.665], [9.516, 10.323, 8.071]], "Ta": [[0.968, 0.964, 8.118], [8.783, 5.624, 7.932], [7.432, 4.999, 4.619], [3.449, 3.177, 2.397], [5.849, 5.149, 1.38], [5.335, 6.459, 7.167], [8.598, 1.712, 4.043], [10.254, 9.089, 0.7], [6.959, 2.455, 7.502], [0.9, 9.057, 3.427], [2.667, 6.476, 5.13], [10.434, 3.095, 7.231], [2.88, 7.508, 9.759], [3.256, 6.963, 1.84], [1.421, 1.069, 2.859], [3.089, 1.571, 10.649], [3.861, 0.294, 6.915], [4.954, 4.385, 9.391]]}}, "run_times": ["melt and quench on the learned potential PET-MAD-S 1.6 (with VASP's single points, to correct its pressure), 6 runs (98 to 102 atoms): 5,612 to 14,751 s each on 4 vCPUs (AMD EPYC, Intel Xeon).", "r²SCAN+rVV10 relaxation in VASP, 6 runs (98 to 102 atoms): 1,117 to 2,859 s each on 16 vCPUs (AMD EPYC, Intel Xeon).", "r²SCAN response to a field in VASP, 4 runs (98 to 102 atoms): 2,785 to 3,146 s each on 16 vCPUs (AMD EPYC, Intel Xeon).", "r²SCAN+rVV10 force constants in VASP, 4 runs (98 to 102 atoms): 1,202 to 2,083 s each on 16 vCPUs (AMD EPYC).", "r²SCAN+rVV10 elastic constants in VASP, 6 runs (98 to 102 atoms): 1,736 to 2,415 s each on 16 vCPUs (AMD EPYC, Intel Xeon).", "HSE06 levels in VASP, 4 runs (98 to 102 atoms): 250 to 414 s each on 16 vCPUs (AMD EPYC, Intel Xeon).", "r²SCAN optical spectrum in VASP, 4 runs (98 to 102 atoms): 761 to 931 s each on 16 vCPUs (AMD EPYC, Intel Xeon).", "r²SCAN response to a field in VASP (again, by damped steps, as the Born charges had missed their sum rule) (98 atoms): 4,878 s on 16 vCPUs (AMD EPYC)."]}